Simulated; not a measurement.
{"formula": "HfS2", "space_group": "P-3m1", "property": "point defect", "of": {"defect": "Ta on Hf's site"}, "method": {"name": "r²SCAN+rVV10 supercell at one k-point, searched from several starting structures in PBEsol, corrected for its size, and set against HSE06's band edges, with the energies of the states that are stable or nearly so from a larger supercell of 108 atoms", "program": "VASP 6.6.1, with our DFT code for the band edges and the permittivity, our DFT code for the search for higher spins, and pydefect 0.10.1 for the correction", "known_error": "Twenty donors' levels were 0.15 eV from measured ones on average, but the seven deeper than 0.1 eV were 0.4 off and the worst 1.4; formation energies were 0.5 eV off for Schottky and Frenkel pairs, nearly all in halides, and a like calculation of neutral oxygen vacancies was 0.8 eV off; those tests had no larger supercell."}, "notes": ["Charges from +1 to −3 were calculated, in a supercell of 54 atoms whose images lie 10.9 Å apart. There, at one mean-value k-point, away from Γ, VASP relaxed 17 defect structures with PBEsol, and then, with r²SCAN+rVV10, the best at each charge that the defect held. A relaxation stops, often at its first step in the second functional, once it is predicted to gain under 4 meV more in the first or 8 meV in the second, and that gain is counted. One that runs out of steps may have up to 50 meV left. The size correction (after Kumagai and Oba) uses a static permittivity of 5 to 36 by axis.", "Where Ta has a partly filled d or f shell, its levels are less sure, since r²SCAN misplaces such a shell.", "The remaining notes are on the crystal's structure and ground state.", "The gap in r²SCAN+rVV10 is typically 20 to 30% too narrow, by our tests."], "caution": "Some of these results are doubtful; see the notes after them.", "structure": {"cell": {"a": 3.63, "c": 5.88}, "sites": [["Hf", "1a", 0, 0, 0], ["S", "2d", "1/3", "2/3", 0.2445]], "relaxed_in": "r²SCAN+rVV10", "starting_structure": "a calculated one from the Materials Project"}, "values": {"host_band_gap_eV": 1.86, "stable_charges": [1, 0, -1], "transition_levels": [{"charges": "+1/0", "above_valence_band_eV": 1.39, "below_conduction_band_eV": 0.47, "kind": "electron localised at the defect"}, {"charges": "0/-1", "above_valence_band_eV": null, "below_conduction_band_eV": null}], "formation_energy_with_fermi_level_at_valence_band_top_eV": {"+1": -0.73, "0": 0.66, "-1": 2.38}, "formation_energy_with_fermi_level_in_mid_gap_eV": 0.2, "growth_for_these_energies": {"favours_the_defect": "most", "chemical_potentials_from_elements_at_0_K_eV": {"Ta": -2.59, "Hf": -4.38}, "in_equilibrium_with": ["solid TaS₂ from the Materials Project"]}, "unpaired_electrons": {"+1": 0, "0": 1, "-1": 2}, "capture_of_a_carrier": {"charge_before": 0, "captures": "hole", "zero_phonon_line_eV": 1.39, "relaxation_energy_eV": 0.28, "mean_phonon_energy_meV": 32, "huang_rhys_factor": 8.6, "classical_barrier_to_nonradiative_capture_eV": 1.1, "emission_peak_if_radiative_eV": 1.11, "emission_width_at_300_K_eV": 0.3}}, "ground_state": {"method": "r²SCAN+rVV10", "program": "our DFT code", "energy_above_hull_meV_per_atom": 0, "magnetic_order": "none"}, "notes_on_the_results": {"notes": ["Aligned by the mean electrostatic potential, HSE06's valence-band top lies 0.30 eV below r²SCAN+rVV10's, and its conduction-band bottom 0.20 eV above r²SCAN+rVV10's, whose gap is 1.35 eV with the supercell's settings. These values leave out spin–orbit coupling, which hardly changes the ground state's gap. Unless it is said below, a deep level stays put while those edges move, so its depth changes by that edge's shift.", "With r²SCAN+rVV10, VASP also relaxed the states that are stable or nearly so in a larger supercell, of 108 atoms whose images lie 13.9 Å apart, and corrected them likewise. That changed their energies by −0.08 eV at +1, +0.01 eV at 0, +0.11 eV at 0 with the electron trapped and +0.03 eV at −1. The results include those changes, while the structures, the relaxation that follows a capture and any other state's energy are the first cell's. Counting from the valence-band top, the first cell alone gave (+1/0) at 1.19 eV; (0/−1) unsettled at 1.81 eV. A still larger cell might move (+1/0) by up to as much again, either way.", "At the level (+1/0) the electron is localised on a single Ta (one with 6 S neighbours). Its energy is taken from the orbital that it fills, in the distorted cell with that orbital empty, since r²SCAN would spread it out, and moves with the conduction-band bottom from r²SCAN to HSE06. The level (0/−1) isn't settled, since if the localised electron comes out too deep, it comes out too near the conduction band. The crossing (+1/−1) doesn't depend on that, and lies 1.56 eV above the valence-band top.", "At a charge of +1, it has 6 S at 2.46 Å, where Hf had 6 S at 2.54 Å. At a charge of −1, with two unpaired electrons and 53% of the atoms' spin on one Ta, it has 6 S at 2.50 to 2.54 Å, where Hf had 6 S at 2.54 Å. At a charge of 0 the defect has the localised electron. 51% of its orbital is on one Ta, with 22% in all on two Hf nearby. The Ta's 6 bonds to S, of 2.46 Å, lengthen by between 0.00 and 0.04 Å.", "Where a closed shell's last filled and first empty orbitals lay close in energy and were at least partly localised, our DFT code relaxed it in r²SCAN+rVV10 both without spin and as a triplet, in the first supercell. For the charge of −1, where they lay 0.06 eV apart, the triplet was then relaxed in VASP too, and there it lies 0.15 eV lower than the closed shell, and so takes its place. The spins' order may differ in the larger supercell, where they weren't compared. No state with opposed spins and no net moment was sought.", "At a charge of 0 the defect can capture a hole from the valence-band top, which frees 1.39 eV. The atoms then move, by 1.6 amu^½ Å in mass-weighted distance, and give 0.28 eV to phonons, so the emission peaks at 1.11 eV. Of that relaxation, 0.18 eV is the correction for the cell's size, mostly for the ions' polarisation beyond it. The motion and its forces are only those within the cell. By the forces that set off that motion, the phonons' mean energy is 32 meV, and so the Huang–Rhys factor is 8.6. That makes the band 0.22 eV wide at half its height in the cold, and 0.30 eV at 300 K. The two states' parabolas cross 1.1 eV up, which is the classical barrier to capture without light. Any error in HSE06's gap passes into these energies. Stiff modes rule the phonons' mean energy, so the Huang–Rhys factor is a lower bound. In our tests in GaN, this method's emission peaks were 0.15 to 0.9 eV too low.", "These numbers aren't settled, and are only for information. Counted from the valence-band top, the runs put the level (0/−1) at 1.73 eV.", "With the Fermi level less than 0.73 eV above the valence-band top its energy is below zero, so it would form until it had pushed the Fermi level back.", "The charge 0 is stable by only 0.17 eV, which is within this method's error, so it may not be stable at all. Each charge's spin was chosen in PBEsol, unless a triplet was run as above, and at a k-point that splits degenerate levels, so a higher one may be the true one. Only the nearest neighbours are listed, so longer bonds may be left out.", "The remaining notes are on the crystal's structure and ground state.", "Only estimates put some other structures of this formula higher, so one may still be lower. They rest on stored DFT results in our DFT code's r²SCAN, shifted by a fit to the scale of our DFT code's r²SCAN+rVV10. Only the shift depends on structures that a learned potential relaxed."]}, "run_times": {"this_property": ["Our DFT code, r²SCAN single point, 2 runs (3 atoms): 3 s (196 k-points) and 5 s (700 k-points) on 4 vCPUs (AMD EPYC).", "Our DFT code, r²SCAN single point with band energies, 3 runs (3 atoms): from 4 s (320 k-points, bands at 4 k-points) to 6 s (196 k-points, bands at 119 k-points) on 4 vCPUs (AMD EPYC), summing to 15 s.", "Our DFT code, HSE06 single point with band energies (3 atoms, 288 k-points, bands at 4 k-points): 27 s on 16 vCPUs (AMD EPYC).", "Our DFT code, r²SCAN DFPT Γ-point phonons, permittivity and Born charges with their ground state (3 atoms, 288 k-points, 288-point k-mesh for the density and further k-points of its own for the field's response): 22 s on 4 vCPUs (AMD EPYC).", "pydefect, finite-size charge corrections, 27 runs: 2 to 4 s each on 4 vCPUs, summing to 75 s.", "Our DFT code, r²SCAN+rVV10 relaxation of a supercell's atoms, to compare its spins, 2 runs (54 atoms, 1 k-point, 4 steps): 82 s and 3.7 min (spin-polarised) on 4 vCPUs (Intel Xeon).", "Its runs, timed or not, include those on the perfect crystal, and any on an element, but not those behind its hull of competing phases."]}}